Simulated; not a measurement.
{"formula": "Ni12ZnIn3", "space_group": "P4/mmm", "property": "electric field gradients and quadrupole couplings", "method": {"name": "r²SCAN", "program": "dft", "known_error": "In our tests on 74 crystals, none a known magnet or with a U, 83 quadrupole couplings lay typically 10% from the measured ones, but small ones can be far off, and in four salts with nearly degenerate d orbitals Fe's Mössbauer splittings were mostly 1.6 to 3 times too large."}, "notes": ["Spin–orbit coupling is left out, which can move the gradients at and beside In. In our tests it moved some heavy elements' by next to nothing, and Bi's in Bi₂Se₃ by over half.", "The gradients are those of the magnetic state, whose order, uneven filling of the orbitals or slight distortion can give a site a gradient or an asymmetry that the structure's symmetry forbids. An NQR line leaves out the hyperfine field of that order, which would split it.", "The remaining notes are on the crystal's structure and ground state.", "r²SCAN can give a metal moments that are too large, or that the real one lacks, and can choose the wrong order."], "caution": "Some of these results are doubtful; see the notes after them.", "values": {"sites": null}, "structure": {"cell": {"a": 3.672, "c": 14.534}, "sites": [["Ni", "1a", 0, 0, 0], ["Ni", "1b", 0, 0, 0.5], ["Ni", "2g", 0, 0, 0.2446], ["Ni", "4i", 0, 0.5, 0.114], ["Ni", "4i", 0, 0.5, 0.3715], ["Zn", "1c", 0.5, 0.5, 0], ["In", "1d", 0.5, 0.5, 0.5], ["In", "2h", 0.5, 0.5, 0.2423]], "relaxed_in": "r²SCAN", "starting_structure": "a guess, made by putting other elements into a known structure and scaling its cell"}, "ground_state": {"method": "r²SCAN", "program": "dft", "energy_above_hull_meV_per_atom": 62, "magnetic_order": "ferromagnetic"}, "notes_on_the_results": {"notes": ["The gradients are for atoms at rest. Vzz is the tensor's principal value of largest size, in 10²¹ V/m², and η its asymmetry. C_Q is the size of eQVzz/h, for ¹¹⁵In, which has spin 9/2 and Q = +772 mb (Stone, IAEA, INDC(NDS)-0833, 2021). A site's number counts its element's sites in the structure's order. None is given as a value, since a gradient at In didn't settle.", "At In1, Vzz = −0.28 along c and η = 0, so ¹¹⁵In has C_Q = 5.22 MHz and its highest NQR line at 0.871 MHz.", "The gradient at In2 didn't settle, since its Vzz of about +0.06 changes by 0.06 on a coarser mesh of k-points.", "By Löwdin's projections, In1's p orbital along the axis of Vzz holds 0.87 electrons, and the two across it 0.86 each on average. These counts move charge from anions to cations, so they compare only between sites with like neighbours, and to about 0.03 electron. In our tests an imbalance of under 0.2 electron followed the gradient poorly.", "Vzz at other sites: Ni1 +0.27, Ni2 −0.76, Ni3 −0.69, Ni4 +0.42, Ni5 −0.57 (with η = 0.91, so of unsure sign), Zn +0.41.", "At another element's site that isn't called unsure, a coarser mesh of k-points may change the gradient by up to a quarter, or by 0.04 × 10²¹ V/m² where it is small."]}, "run_times": {"this_property": ["r²SCAN single point with electric field gradients, 2 runs (16 atoms, spin-polarised): 77 s (484 k-points) and 2.6 min (972 k-points) on 16 vCPUs (Intel Xeon).", "r²SCAN single point (16 atoms, 1,296 k-points, spin-polarised): 2.5 min on 16 vCPUs (Intel Xeon).", "Together these used 1.7 vCPU-hours."]}}